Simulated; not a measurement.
{"formula": "Li3BaFeN3", "space_group": "R-3", "property": "refractive index and optical absorption", "method": {"name": "r²SCAN by independent particles, moved to HSE06's gap, without excitons, local fields, phonons or spin–orbit coupling", "program": "dft", "known_error": "We have no test on magnets, and in our tests on 54 other crystals with direct gaps over 1.2 eV, it missed the refractive index measured below the gap by 3% on average."}, "notes": ["In a magnet one shift for all transitions is crude, and those within an ion's own shell, which colour many such crystals, are missing.", "HSE06 can open a false gap in a magnetic chalcogenide, pnictide or intermetallic compound of V, Cr, Fe, Co or Ni that is really a metal, or make a real gap far too wide: in one of our tests three times the measured one.", "The onsets share the error of HSE06's gap. In our tests on 44 magnetic insulators of 3d metals, HSE06 missed the measured gap, mostly an edge of absorption, by 0.7 eV on average, and was usually too wide.", "The remaining notes are on the crystal's structure and ground state.", "r²SCAN can choose the wrong magnetic order, or give one to a crystal that really has none."], "caution": "The crystal's structure or ground state is in some doubt; see the notes after the results.", "values": {"refractive_index_at_long_wavelengths": 2.42, "electronic_permittivity": 5.83, "refractive_index_at_589_nm": 2.64, "refractive_index_at_589_nm_by_polarisation": {"across c": 2.77, "along c": 2.36}, "birefringence_at_long_wavelengths": 0.338, "birefringence_at_589_nm": 0.411, "abbe_number": null, "onset_of_direct_absorption_at_1_per_μm_eV": 2.48, "onset_above_band_gap_eV": 0.02, "onset_of_direct_absorption_at_10_per_μm_eV": 2.83, "direct_absorption_at_589_nm_per_μm": 0, "efficiency_of_an_ideal_solar_cell_0.5_μm_thick_by_direct_absorption_percent": 12.8}, "structure": {"cell": {"a": 5.891, "c": 20.662}, "sites": [["Li", "18f", 0.0389, 0.2948, 0.1994], ["Ba", "6c", 0, 0, 0.3436], ["Fe", "6c", 0, 0, 0.0878], ["N", "18f", 0.0057, 0.2933, 0.0962]], "relaxed_in": "r²SCAN", "starting_structure": "a calculated one, made by putting other elements into a structure from the Materials Project or the Crystallography Open Database and relaxing it with the learned potential PET-OMat"}, "ground_state": {"method": "r²SCAN", "program": "dft", "energy_above_hull_meV_per_atom": 17, "magnetic_order": "antiferromagnetic"}, "notes_on_the_results": {"notes": ["Every transition is moved up by 1.21 eV, which makes the least direct gap 2.46 eV, as in HSE06. That is also its band gap.", "The transition across r²SCAN's least direct gap is weak: its Kane energy 2|p|²/m is 0.03 eV, as a mean over polarisations (0.04 across c and 0.00 along c). The first transition at that point whose mean Kane energy is 1 eV or more lies 2.33 eV higher.", "The polarisations' onsets lie close together: their spread, from where one reaches 1 per μm to where all do, is 0.03 eV.", "Up to 9 eV, the mean ε₂, smoothed by 0.1 eV, has peaks of 5.2 at 3.9 eV, 6.7 at 5.0 eV, 7.3 at 5.8 eV and 7.0 at 6.6 eV.", "The mean index rises by 0.3733 from 656 to 486 nm, for an Abbe number of 4.4, which doesn't count, since the crystal absorbs at or near those wavelengths.", "Sunlight (AM1.5G) offers 6.7 mA/cm² above the band gap of 2.46 eV, of which a film 500 nm thick on a mirror, with no reflection at its front, absorbs 6.4. With only the radiative loss of a perfect absorber with that gap, a film's efficiency would be 12.8%.", "The remaining notes are on the crystal's structure and ground state.", "Without a U, the gap in r²SCAN of a compound with moments on an open d shell can be several times too narrow."]}, "run_times": {"this_property": ["HSE06 single point with band energies (32 atoms, 25 k-points, bands at 4 k-points, spin-polarised): 2.3 min on 16 vCPUs (Intel Xeon).", "r²SCAN single point with independent-particle optics (32 atoms, 98 k-points, 231 bands, k·p interpolation between the k-points, spin-polarised): 41 s on 16 vCPUs (AMD EPYC).", "r²SCAN single point with independent-particle optics (32 atoms, 98 k-points, 1 k-point for the optics, 81 empty bands, spin-polarised): 61 s on 16 vCPUs (Intel Xeon).", "Together these used 64 vCPU-minutes."]}}